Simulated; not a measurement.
{"series": "Exchange of hydroxide, oxide or water for C₅H₈O₂, to give M(IV) with 2 × acetylacetonate, at a net charge of 0", "what_changes": "the element M", "about": "These values are gathered from the members' own records, and the series may have further members that aren't given here. A pair of members is compared in the methods that have both. The methods disagree on it if two put it in opposite orders, each by more than any stated margin, and it's otherwise too close to tell if one is within that margin. Signs are counted likewise. A percentage is null where the mean size is within the margin. Agreement between methods doesn't show that they're right.", "quantities": [{"quantity": "log₁₀ K of exchange, with 12 outer waters", "methods_and_checks": ["Single points in def2-TZVPD and SMD water, with any CCSD(T) in a local approximation (DLPNO) and near its basis limit, on B3LYP-D4's structures and vibrations of the lowest forms that a learned potential proposed, at 25 °C. Any CCSD(T) has ωB97M-V's outer waters. All methods share their arrangements, which scatter by about 6 kJ/mol a solute, so small differences between members may be chance. We found too few measured constants of this sort to check it. As a rough guide, this is the check of our binding constants. Against 553 binding constants that were measured, or follow from measured constants, ωB97M-V's values with 12 outer waters were 2.5 powers of ten off on average (50% of their mean size), with a mean error of +1.8."], "members": [{"member": "Ti", "note": "[Ti(C₅H₇O₂)(OH)₃(H₂O)] + C₅H₈O₂ ⇌ [TiO(C₅H₇O₂)₂(H₂O)] + 2 H₂O.", "ωB97M-V": 4.0, "PBE0-D3(BJ)": 5.7, "r²SCAN-D4": 5.0}, {"member": "Zr", "note": "[Zr(C₅H₇O₂)(OH)₃(H₂O)] + C₅H₈O₂ ⇌ [Zr(C₅H₇O₂)₂(OH)₂] + 2 H₂O.", "ωB97M-V": 3.4, "PBE0-D3(BJ)": 5.4, "r²SCAN-D4": 5.6}, {"member": "Hf", "note": "[Hf(C₅H₇O₂)(OH)₃(H₂O)] + C₅H₈O₂ ⇌ [Hf(C₅H₇O₂)₂(OH)₂(H₂O)] + H₂O.", "ωB97M-V": 6.0, "PBE0-D3(BJ)": 5.4, "r²SCAN-D4": 7.5}], "agreement": {"margin": 0.5, "all methods": {"on_each_member's_sign": {"agree": 3, "disagree": 0}, "on_each_pair's_order": {"agree": 0, "disagree": 1, "too_close_to_tell": 2}}, "PBE0-D3(BJ) against ωB97M-V": {"on_each_member's_sign": {"agree": 3, "disagree": 0}, "on_each_pair's_order": {"agree": 0, "disagree": 0, "too_close_to_tell": 3}, "mean_difference": 1.03, "mean_absolute_difference_as_percent_of_the_mean_size": 32.1, "mean_absolute_difference_in_changes_between_members_as_percent_of_their_mean_size": 100.0}, "r²SCAN-D4 against ωB97M-V": {"on_each_member's_sign": {"agree": 3, "disagree": 0}, "on_each_pair's_order": {"agree": 2, "disagree": 1}, "mean_difference": 1.57, "mean_absolute_difference_as_percent_of_the_mean_size": 35.1, "mean_absolute_difference_in_changes_between_members_as_percent_of_their_mean_size": 46.2}}}, {"quantity": "log₁₀ K of exchange, with no outer waters", "methods_and_checks": ["Single points in def2-TZVPD and SMD water, with any CCSD(T) in a local approximation (DLPNO) and near its basis limit, on B3LYP-D4's structures and vibrations of the lowest forms that a learned potential proposed, at 25 °C. Each species' form was chosen by ωB97M-V, allowing for outer waters, and so needn't be its lowest without them, or in another method. We found too few measured constants of this sort to check it. As a rough guide, this is the check of our binding constants. Against 553 binding constants that were measured, or follow from measured constants, ωB97M-V's values with no outer waters were 9.3 powers of ten off on average (185% of their mean size), with a mean error of +9.3."], "members": [{"member": "Ti", "note": "[Ti(C₅H₇O₂)(OH)₃(H₂O)] + C₅H₈O₂ ⇌ [TiO(C₅H₇O₂)₂(H₂O)] + 2 H₂O.", "ωB97M-V": 3.0, "PBE0-D3(BJ)": 4.7, "r²SCAN-D4": 4.5, "LC-ωPBE-D3(BJ)": 3.2}, {"member": "Zr", "note": "[Zr(C₅H₇O₂)(OH)₃(H₂O)] + C₅H₈O₂ ⇌ [Zr(C₅H₇O₂)₂(OH)₂] + 2 H₂O.", "ωB97M-V": 5.1, "PBE0-D3(BJ)": 6.9, "r²SCAN-D4": 7.5, "LC-ωPBE-D3(BJ)": 4.3}, {"member": "Hf", "note": "[Hf(C₅H₇O₂)(OH)₃(H₂O)] + C₅H₈O₂ ⇌ [Hf(C₅H₇O₂)₂(OH)₂(H₂O)] + H₂O.", "ωB97M-V": 3.0, "PBE0-D3(BJ)": 3.4, "r²SCAN-D4": 5.2, "LC-ωPBE-D3(BJ)": 1.0}], "agreement": {"margin": 0.5, "all methods": {"on_each_member's_sign": {"agree": 3, "disagree": 0}, "on_each_pair's_order": {"agree": 2, "disagree": 1}}, "PBE0-D3(BJ) against ωB97M-V": {"on_each_member's_sign": {"agree": 3, "disagree": 0}, "on_each_pair's_order": {"agree": 2, "disagree": 0, "too_close_to_tell": 1}, "mean_difference": 1.3, "mean_absolute_difference_as_percent_of_the_mean_size": 35.1, "mean_absolute_difference_in_changes_between_members_as_percent_of_their_mean_size": 66.7}, "r²SCAN-D4 against ωB97M-V": {"on_each_member's_sign": {"agree": 3, "disagree": 0}, "on_each_pair's_order": {"agree": 2, "disagree": 0, "too_close_to_tell": 1}, "mean_difference": 2.03, "mean_absolute_difference_as_percent_of_the_mean_size": 55.0, "mean_absolute_difference_in_changes_between_members_as_percent_of_their_mean_size": 42.9}, "LC-ωPBE-D3(BJ) against ωB97M-V": {"on_each_member's_sign": {"agree": 3, "disagree": 0}, "on_each_pair's_order": {"agree": 2, "disagree": 0, "too_close_to_tell": 1}, "mean_difference": -0.867, "mean_absolute_difference_as_percent_of_the_mean_size": 27.0, "mean_absolute_difference_in_changes_between_members_as_percent_of_their_mean_size": 104.8}}}, {"quantity": "the product's shortest bond from the centre to that ligand, in Å", "methods_and_checks": ["B3LYP-D4 in C-PCM water, with no outer waters. Each species' form was chosen by ωB97M-V, allowing for outer waters, and so needn't be its lowest without them, or in another method."], "members": [{"member": "Ti", "note": "In [TiO(C₅H₇O₂)₂(H₂O)].", "B3LYP-D4": 2.005}, {"member": "Zr", "note": "In [Zr(C₅H₇O₂)₂(OH)₂].", "B3LYP-D4": 2.133}, {"member": "Hf", "note": "In [Hf(C₅H₇O₂)₂(OH)₂(H₂O)].", "B3LYP-D4": 2.153}]}]}